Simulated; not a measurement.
{"formula": "Rb2MoOCl5", "space_group": "I4mm", "property": "band gap", "method": {"name": "HSE06, without phonons or spin–orbit coupling", "program": "dft", "known_error": "In our one test on a magnet of a 4d or 5d metal HSE06's gap was about 2 eV wider than the measured one, and in 44 magnetic insulators of 3d metals it missed by 0.7 eV on average."}, "notes": ["Whether the gap is direct is judged in the zone of the magnetic cell, which is twice as large as the crystal's primitive cell and folds its bands.", "Excitations within a partly filled d shell can absorb light far below this gap.", "An atomic sphere holds only a third to three quarters of a 4d or 5d ion's spin.", "The remaining notes are on the crystal's structure and ground state.", "r²SCAN+U+rVV10 can choose the wrong magnetic order, or give one to a crystal that really has none.", "A U can give moments to a compound with one d electron that really has none, as it does the metal SrVO₃, and VO₂, whose ions really pair."], "caution": "The crystal's structure or ground state is in some doubt; see the notes after the results.", "values": {"band_gap_eV": 2.97, "gap_type": "indirect", "least_direct_gap_eV": 3.02, "sizes_of_the_largest_moments_within_atomic_spheres_μB": {"Mo": 0.41}}, "structure": {"cell": {"a": 7.006, "c": 9.593}, "sites": [["Rb", "4b", 0, 0.5, 0], ["Mo", "2a", 0, 0, 0.2285], ["O", "2a", 0, 0, 0.0531], ["Cl", "2a", 0, 0, 0.4925], ["Cl", "8c", 0.2422, 0.2422, 0.2515]], "relaxed_in": "r²SCAN+U+rVV10 (U = 2.7 eV on Mo)", "starting_structure": "a calculated one from the Alexandria database"}, "ground_state": {"method": "r²SCAN+U+rVV10", "program": "dft", "energy_above_hull_meV_per_atom": 0, "band_gap_eV": 2.59, "magnetic_order": "antiferromagnetic"}, "notes_on_the_results": {"notes": ["The remaining notes are on the crystal's structure and ground state.", "The gap in r²SCAN+U+rVV10 may be too narrow, but a U on Mo or W can also open a gap in a crystal that is really a metal."]}, "run_times": {"this_property": ["HSE06 single point with band energies (18 atoms, 3×3×3 k-mesh, bands at 6 k-points, spin-polarised): 99 s on 16 vCPUs (Intel Xeon).", "HSE06 single point with band energies (18 atoms, 3×3×3 k-mesh, bands at 6 k-points, spin-polarised): 51 s on 32 vCPUs (Intel Xeon).", "PBEsol+U single point, 2 runs (18 atoms, 8 k-points, spin-polarised): 15 to 16 s each on 4 vCPUs (Intel Xeon).", "PBEsol+U search for the lowest filling of the orbitals (18 atoms, 8 k-points, spin-polarised, light settings): 31 s on 4 vCPUs (Intel Xeon).", "Together these used 58 vCPU-minutes."]}}